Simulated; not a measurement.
{"formula": "MnGa2MoO8", "space_group": "Cmmm", "property": "electric field gradients and quadrupole couplings", "method": {"name": "r²SCAN+U (U = 1.7 eV on Mn and 2.7 eV on Mo)", "program": "dft", "known_error": "In our tests on 74 crystals, none a known magnet or with a U, 83 quadrupole couplings lay typically 10% from the measured ones, but small ones can be far off, and in four salts with nearly degenerate d orbitals Fe's Mössbauer splittings were mostly 1.6 to 3 times too large."}, "notes": ["The gradients are for atoms at rest. Vzz is the tensor's principal value of largest size. A coupling is the size of eQVzz/h, for the isotope's tabulated quadrupole moment Q (Stone, IAEA, INDC(NDS)-0833, 2021). A site's number counts its element's sites in the structure's order.", "The gradients are those of the magnetic state, whose order, uneven filling of the orbitals or slight distortion can give a site a gradient or an asymmetry that the structure's symmetry forbids. Where it makes a site's atoms differ, the largest is given. An NQR line leaves out the hyperfine field of that order, which would split it.", "The remaining notes are on the crystal's structure and ground state.", "In our tests on oxides, the gap in r²SCAN with a U missed measured ones by 0.5 eV on average, and was about as often too wide as too narrow.", "r²SCAN+U can choose the wrong magnetic order, or give one to a crystal that really has none."], "caution": "Some of these results are doubtful; see the notes after them.", "structure": {"cell": {"a": 6.314, "b": 6.623, "c": 5.837}, "sites": [["Mn", "2a", 0, 0, 0], ["Ga", "4l", 0, 0.5, 0.2426], ["Mo", "2d", 0, 0, 0.5], ["O", "4g", 0.2971, 0, 0], ["O", "4h", 0.3037, 0, 0.5], ["O", "8n", 0, 0.1879, 0.2527]], "relaxed_in": "r²SCAN+U (U = 1.7 eV on Mn and 2.7 eV on Mo)", "starting_structure": "a calculated one from the Alexandria database"}, "values": {"sites": {"Mn": {"Vzz_1e21_V_per_m2": -6.05, "asymmetry": 0.32, "isotope": "55Mn", "quadrupole_coupling_size_MHz": 48.2, "highest_NQR_line_MHz": 14.2}, "Ga": {"Vzz_1e21_V_per_m2": 8.52, "asymmetry": 0.24, "Vzz_axis": "along b (towards a neighbouring O)", "isotope": "69Ga", "quadrupole_coupling_size_MHz": 35.2, "highest_NQR_line_MHz": 17.8}, "Mo": {"Vzz_1e21_V_per_m2": 8.73, "asymmetry": 0.07, "isotope": "95Mo", "quadrupole_coupling_size_MHz": 4.64, "highest_NQR_line_MHz": 1.39}, "O1": {"Vzz_1e21_V_per_m2": -10.3, "asymmetry": 0.61, "isotope": "17O", "quadrupole_coupling_size_MHz": 6.39, "highest_NQR_line_MHz": 1.8}, "O2": {"Vzz_1e21_V_per_m2": -4.79, "asymmetry": 0.01, "isotope": "17O", "quadrupole_coupling_size_MHz": 2.96, "highest_NQR_line_MHz": 0.889}, "O3": {"Vzz_1e21_V_per_m2": 6.89, "asymmetry": 0.8, "isotope": "17O", "quadrupole_coupling_size_MHz": 4.26, "highest_NQR_line_MHz": 1.17}}}, "ground_state": {"method": "r²SCAN+U", "program": "dft", "energy_above_hull_meV_per_atom": 58, "magnetic_order": "antiferromagnetic"}, "notes_on_the_results": {"notes": ["By Löwdin's projections, Ga's p orbital along the axis of Vzz holds 0.42 electrons, and the two across it 0.43 each on average. These counts move charge from anions to cations, so they compare only between sites with like neighbours, and to about 0.03 electron. In our tests an imbalance of under 0.2 electron followed the gradient poorly.", "Where the asymmetry is near 1, Vzz's sign and axis say little."]}, "run_times": {"this_property": ["r²SCAN+U single point with electric field gradients (24 atoms, 144 k-points, spin-polarised): 22 s on 16 vCPUs (AMD EPYC).", "r²SCAN+U single point (24 atoms, 144 k-points, spin-polarised): 25 s on 16 vCPUs (AMD EPYC).", "Together these used 13 vCPU-minutes."]}}